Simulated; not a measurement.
{"formula": "Ni3Al7", "space_group": "Im-3m", "property": "optical response and colour of a metal", "method": {"name": "r²SCAN", "program": "dft", "known_error": "In our tests on 21 metals, its reflectance near 633 nm missed the measured one by 4 percentage points in the median, but by 19 to 28 in copper, TiN and AuAl₂, and in an earlier test by 38 in VN."}, "notes": ["The spectrum is that of independent particles, without local fields or spin–orbit coupling. The free electrons' damping isn't calculated, but taken as 0.1 eV. The transitions between bands are smeared by 0.1 eV, and their lifetimes, which would smooth peaks and dips, are left out.", "A reflectance is a flat surface's at normal incidence, and the colour is that of its mirror reflection in daylight. They and ε are means over polarisations. The film is free-standing and has that mean ε, and the sunlight is AM1.5G. The sphere is far smaller than the wavelength, and a value for a range is a mean over photon energy. The dip is the lowest clear local minimum from 390 to 750 nm, and its place is only rough.", "The lowest plasmon is taken as the first energy at which ε₁ rises through zero with an ε₂ under 2, or under 5 if that zero is sharp. The strongest peak of energy loss can lie far higher. Over 8 eV ε₁ often grazes zero, so the plasmon can be many eV wide, and another zero could have counted. Its energy hasn't been tested against measurement."], "structure": {"cell": {"a": 8.31}, "sites": [["Ni", "12e", 0.3488, 0, 0], ["Al", "12d", 0.25, 0, 0.5], ["Al", "16f", 0.1598, 0.1598, 0.1598]], "relaxed_in": "r²SCAN", "starting_structure": "a calculated one from the Alexandria database"}, "values": {"unscreened_plasma_energy_of_free_electrons_eV": 4.18, "lowest_plasmon_eV": 17.16, "interband_onset_eV": null, "reflectance_percent": {"450 nm": 56, "550 nm": 61, "633 nm": 59, "650 nm": 57}, "permittivity_at_633_nm": {"ε1": 8.9, "ε2": 35}, "dip_in_reflectance": {"wavelength_nm": 490, "reflectance_percent": 55}, "interband_ε2": {"0.5 eV": 83, "0.75 eV": 45, "1 eV": 34, "1.25 eV": 21, "1.5 eV": 18, "2 eV": 35, "3 eV": 24, "5 eV": 8.1}, "colour_CIELAB": {"L*": 82, "a*": 1, "b*": 3, "C*": 3}, "sunlight_absorbed_by_an_opaque_piece_percent": 40, "daylight_through_a_10_nm_film_percent": 15, "absorption_of_a_small_sphere_in_water_um2_per_um3": {"400 to 700 nm": 10, "700 to 1350 nm": 5.5}, "mean_interband_ε2_from_800_to_2500_nm": 37}, "ground_state": {"method": "r²SCAN", "program": "dft", "energy_above_hull_meV_per_atom": 34, "magnetic_order": "none"}, "notes_on_the_results": {"notes": ["The mean ε₁ first rises through zero at 1.38 eV, but with an ε₂ of 19 that is too damped to count as a plasmon. The lowest zero that is sharp, or has little loss, is the plasmon at 17.16 eV.", "Up to 8 eV, the mean ε₂ of the transitions between bands has a local peak of 35 at 2.0 eV. It is already over 1 at 0.3 eV, the lowest energy that is looked at, so no onset is given. A clear window, in which it stays under 1 just above the plasmon, is looked for only where the plasmon lies under 5 eV.", "Between 0.5 and 5 eV, a small sphere of it in water absorbs with its most prominent peak at 1.40 eV, where its cross-section for each volume is 7.7 μm² per μm³ and ε is 0.92 + 19i. By 5 eV that cross-section has risen further, to 56. The sphere's plasmon needs ε₁ near −3.5 and a small ε₂."]}, "run_times": {"this_property": ["r²SCAN single point with independent-particle optics (20 atoms, 6×6×6 k-mesh, 195 bands, k·p interpolation between the k-points): 76 s on 4 vCPUs (AMD EPYC)."]}}